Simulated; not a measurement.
{"what": "the O 1s XPS line, atom by atom", "series": ["the O 1s line in this stack, by the atom's bonds and depth, with typical atoms of the commonest and the most unlike bondings", "the core lines of nitrided SiO₂ on Si(110) and of stacks of the same bonding, by the channel's share of Ge"], "stack": "nitrided SiO₂ on Si(110)", "model": "The clean cell has 235 atoms and is 10.9 × 11.5 Å in the plane. It repeats 19 Å of Si and 13 Å of amorphous SiO₂, with no vacuum. In the plane the Si has r²SCAN's lattice constant (a = 5.444 Å). The film is one small, fully bonded network of about 2.3 g/cm³, which stands in for the glass. It has five N atoms near interface 1 and three near interface 2, but its band edges and permittivity are taken as the pure oxide's. The channel's atoms with one, two and three bonds to O or N number 11, 0 and 0 at interface 1, and 10, 0 and 1 at interface 2. The cell is one of 48 networks that were annealed by switching bonds under a model of springs, with four H atoms on chosen sorts of site. The learned potential PET-MAD relaxed the lowest, and r²SCAN chose among eight for a low energy, a clean gap, a small field in the channel and a usual density. The cell was aged until 47 anneals and pushes with PET-MAD proposed nothing that r²SCAN put 0.01 eV lower. r²SCAN then relaxed its atoms and its period. A real interface has many local structures, and this is only one.", "method": "XPS binding energies by ΔSCF in VASP 6.6.1, with plane waves to 420 eV and PAW potentials, in the screened hybrid HSE06, the meta-GGA r²SCAN and the GGA PBEsol, each self-consistent. A binding energy is the total energy with one core electron taken from one atom, less the ground state's, with the atoms held. The valence electrons relax about the hole. The hole is spherical and has no spin, and the other core electrons are frozen, so there are no multiplets, spin–orbit splittings, satellites or widths. The structures were relaxed beforehand in our DFT code's HSE06. The runs have the one k-point (¼, ¼, ¼). The electron leaves the cell, and the hole's periodic images are removed by this study's own solution of Komsa and Pasquarello's model, with the layers' calculated optical permittivities. That leaves a lone hole at its nearest interface, with the thick layer on each side going on for ever, and with any layer of under 8.5 Å between them as it is. No layer has free carriers. The PAW files are H, N, O and Si_GW. VASP's warning from BRMIX comes once, as a charged cell's run starts from neutral atoms' densities, and is harmless there. Where mixing didn't settle, a run went on by direct minimisation, and any error from FEXCP is that first try's.", "known_errors": "Against measurements, this study's HSE06 values (r²SCAN's at metals) were off on average by 0.32 eV (28.4%) in 55 shifts of atoms at interfaces or defects (with the right sign in 50 of the 51 of 0.3 eV or more), 0.33 eV (12.1%) in 16 shifts between layers (with the right sign in 16 of the 16 of 0.3 eV or more) and 0.42 eV (42% of a typical shift of 1 eV) in 38 lines counted from another element's or from a metal's Fermi level. Our marks are 25% with nine right signs in ten for each of the first two groups, and 0.5 eV for the third. By those, the first misses. Without GeO₂'s values, whose miss led us to change Ge's PAW file, the first group was 0.29 eV (26.6%) off, and the first misses. 49 more measured values have no calculated one. A measured peak's assignment to a bonding is itself often inferred, and some were measured on another shell, as Ga's and Ge's 3d. Of the shifts in the first two groups, O's 12 were 0.50 eV (32.1%) off. As a test of the frozen core, HSE06's shifts between gas molecules were set against all-electron ΔSCF in PySCF: O 1s was, on average over 15 shifts, 0.02 eV (1%) off. In r²SCAN, a cell of twice the area moved six shifts in three clean stacks by up to 0.04 eV (4% of a shift of 1 eV), and a 4 × 4 mesh of k-points by up to 0.01. A shift between two layers includes this model's interface dipole. Its error can only be judged from the band offsets, which have the functional's own error too.", "conventions": "A shift is positive where the binding energy is higher, and counts from a layer's mean line in the clean stack: O 1s from that of the amorphous SiO₂. A mean line is that of the layer's regular inner atoms, with their mean initial state and the mean screening of up to three of them. A shift's initial-state part is that of the core's Kohn–Sham level in the ground state, and its final-state part is the rest, which comes from how the hole is screened. Each binding energy is calculated as a difference from the same line in a gas, and put on an absolute scale by the measured O 1s at 539.9 eV in H₂O (as given in Huang, J. Chem. Theory Comput., 20, 7990, 2024). A shift uses no measured value. The valence edge of Si is its bulk's, at the layer's middle in the clean stack, in each functional's own bands, and a crystal's includes spin–orbit coupling. Its distance from this cell's last filled level is our DFT code's, with r²SCAN's for PBEsol. A measurement from the Fermi level is higher by that level's height over the edge. An IAO charge is an atom's charge in our DFT code's intrinsic atomic orbitals, in HSE06, without the hole. Atoms keep their numbers in the clean stack. A depth counts from the plane that divides two layers, which an interface's own atoms can lie on either side of. Both interfaces are Si(110) under nitrided SiO₂.", "mean_lines": [{"line": "O 1s", "layer": "amorphous SiO₂", "inner_atoms": 34, "of_which_a_hole_counts_in_the_mean": 3, "shift_eV": "the zero", "O 1s binding energy from the valence edge of Si, eV": {"HSE06": 531.99, "r²SCAN": 532.32, "PBEsol": 532.49}, "standard_deviation_of_their_initial_state_shifts_in_PBEsol_eV": 0.14, "slope_of_the_layer's_initial_state_shifts_along_z_in_PBEsol_eV_per_nm": 0.06, "part of the line that is screening by the other layers, in the continuum model, eV": -0.21}], "atoms_with_a_hole": [{"atom": "O172", "place": "5.4 Å into the amorphous SiO₂ from interface 1", "bonds_angstrom": {"Si144": 1.623, "Si159": 1.623}, "bond_angles_degrees": [152], "iao_charge": -0.91, "O 1s shift, eV": {"HSE06": 0.01, "r²SCAN": 0.01, "PBEsol": 0.01}, "parts_of_PBEsol's_shift_eV": {"initial_state": 0.11, "final_state": -0.1}}, {"atom": "O179", "place": "6.1 Å into the amorphous SiO₂ from interface 2", "bonds_angstrom": {"Si167": 1.638, "Si165": 1.647}, "bond_angles_degrees": [127], "iao_charge": -0.93, "O 1s shift, eV": {"HSE06": 0.04, "r²SCAN": 0.03, "PBEsol": 0.0}, "parts_of_PBEsol's_shift_eV": {"initial_state": 0.08, "final_state": -0.08}}, {"atom": "O228", "place": "5.8 Å into the amorphous SiO₂ from interface 2", "bonds_angstrom": {"Si138": 1.592, "Si159": 1.598}, "bond_angles_degrees": [147], "iao_charge": -0.93, "O 1s shift, eV": {"HSE06": -0.08, "r²SCAN": -0.09, "PBEsol": -0.06}, "parts_of_PBEsol's_shift_eV": {"initial_state": -0.24, "final_state": 0.18}}, {"atom": "O170", "place": "0.2 Å into the amorphous SiO₂ from interface 2", "bonds_angstrom": {"Si162": 1.625, "Si4": 1.658}, "bond_angles_degrees": [135], "iao_charge": -0.91, "O 1s shift, eV": {"HSE06": -0.96, "r²SCAN": -0.98, "PBEsol": -1.0}, "parts_of_PBEsol's_shift_eV": {"initial_state": 0.1, "final_state": -1.1}}], "agreement_of_the_functionals_on_those_shifts": {"margin": 0.1, "all methods": {"on_each_atom's_sign": {"agree": 1, "disagree": 0, "too_close_to_tell": 3}, "on_each_pair's_order": {"agree": 3, "disagree": 0, "too_close_to_tell": 3}}, "r²SCAN against HSE06": {"on_each_atom's_sign": {"agree": 1, "disagree": 0, "too_close_to_tell": 3}, "on_each_pair's_order": {"agree": 4, "disagree": 0, "too_close_to_tell": 2}, "mean_difference": -0.01, "mean_absolute_difference_as_percent_of_the_mean_size": 3.7, "mean_absolute_difference_in_changes_between_atoms_as_percent_of_their_mean_size": 1.9}, "PBEsol against HSE06": {"on_each_atom's_sign": {"agree": 1, "disagree": 0, "too_close_to_tell": 3}, "on_each_pair's_order": {"agree": 3, "disagree": 0, "too_close_to_tell": 3}, "mean_difference": -0.015, "mean_absolute_difference_as_percent_of_the_mean_size": 9.2, "mean_absolute_difference_in_changes_between_atoms_as_percent_of_their_mean_size": 7.1}}, "PBEsol's initial-state shifts of all the O atoms, with no hole": [{"layer": "amorphous SiO₂", "bonded_to": "two Si", "atoms": 68, "mean_eV": 0.01, "range_eV": [-0.34, 0.45]}], "median minutes for one hole on 32 CPUs, with each functional starting from the last one's orbitals": {"PBEsol": 2.5, "r²SCAN": 3.5, "HSE06": 12.6}, "run_times": ["single points of the ground state in VASP, in PBEsol, then r²SCAN, then HSE06 (235 atoms): 1,757 s on 32 vCPUs (Intel Xeon).", "single points with a core hole in VASP, in PBEsol, then r²SCAN, then HSE06, 4 runs (235 atoms): 1,020 to 1,469 s each on 32 vCPUs (AMD EPYC, Intel Xeon)."]}